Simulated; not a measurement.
{"formula": "CsCd2InBr8", "space_group": "P-1", "property": "electric field gradients and quadrupole couplings", "method": {"name": "r²SCAN+rVV10", "program": "dft", "known_error": "In our tests on 74 crystals, 83 quadrupole couplings of various elements lay typically 10% from the measured ones, and within 25% four times in five, though small ones can be far off."}, "notes": ["The gradients are for atoms at rest. Vzz is the tensor's principal value of largest size. A coupling is the size of eQVzz/h, for the isotope's tabulated quadrupole moment Q (Stone, IAEA, INDC(NDS)-0833, 2021). A site's number counts its element's sites in the structure's order.", "Spin–orbit coupling is left out, which can move the gradients at and beside In. In our tests it moved some heavy elements' by next to nothing, and Bi's in Bi₂Se₃ by over half.", "The remaining notes are on the crystal's structure and ground state.", "The gap of a halide in r²SCAN+rVV10 is typically 25 to 35% too narrow, by our tests."], "caution": "Some of these results are doubtful; see the notes after them.", "values": {"sites": {"Cs": {"Vzz_1e21_V_per_m2": -6.03, "asymmetry": 0.29, "isotope": "133Cs", "quadrupole_coupling_size_MHz": 0.5, "highest_NQR_line_MHz": 0.106}, "Cd": {"Vzz_1e21_V_per_m2": 3.36, "asymmetry": 0.7}, "In": {"Vzz_1e21_V_per_m2": 8.59, "asymmetry": 0.52, "isotope": "115In", "quadrupole_coupling_size_MHz": 160, "highest_NQR_line_MHz": 26.1}, "Br1": {"Vzz_1e21_V_per_m2": 20.0, "asymmetry": 1.0, "isotope": "79Br", "quadrupole_coupling_size_MHz": 149, "highest_NQR_line_MHz": 85.9}, "Br2": {"Vzz_1e21_V_per_m2": -23.6, "asymmetry": 0.49, "Vzz_axis": "at 90° to its shortest bond (to In)", "isotope": "79Br", "quadrupole_coupling_size_MHz": 176, "highest_NQR_line_MHz": 91.6}, "Br3": {"Vzz_1e21_V_per_m2": -25.3, "asymmetry": 0.8, "Vzz_axis": "at 89° to its shortest bond (to In)", "isotope": "79Br", "quadrupole_coupling_size_MHz": 189, "highest_NQR_line_MHz": 104}, "Br4": {"Vzz_1e21_V_per_m2": -15.1, "asymmetry": 0.73, "Vzz_axis": "at 88° to its shortest bond (to Cd)", "isotope": "79Br", "quadrupole_coupling_size_MHz": 113, "highest_NQR_line_MHz": 61.3}}}, "structure": {"cell": {"a": 6.629, "b": 6.939, "c": 9.189, "alpha": 76.39, "beta": 79.66, "gamma": 83.41}, "sites": [["Cs", "1a", 0, 0, 0], ["Cd", "2i", 0.4937, 0.4992, 0.2186], ["In", "1g", 0, 0.5, 0.5], ["Br", "2i", 0.1048, 0.5618, 0.7657], ["Br", "2i", 0.2366, 0.7807, 0.3298], ["Br", "2i", 0.3181, 0.2395, 0.4782], ["Br", "2i", 0.4572, 0.2324, 0.0586]], "relaxed_in": "r²SCAN+rVV10", "starting_structure": "a calculated one from the Alexandria database"}, "ground_state": {"method": "r²SCAN+rVV10", "program": "dft", "energy_above_hull_meV_per_atom": 51, "magnetic_order": "none"}, "notes_on_the_results": {"notes": ["By Löwdin's projections, Br1's p orbital along the axis of Vzz holds 1.73 electrons, and the two across it 1.88 each on average; Br2's p orbital along the axis of Vzz holds 1.91 electrons, and the two across it 1.74 each on average; Br3's p orbital along the axis of Vzz holds 1.95 electrons, and the two across it 1.75 each on average. These counts move charge from anions to cations, so they compare only between sites with like neighbours, and to about 0.03 electron. In our tests such counts followed large changes of a gradient, but not always those of about 10%.", "Where the asymmetry is near 1, Vzz's sign and axis say little."]}, "run_times": {"this_property": ["r²SCAN+rVV10 single point with electric field gradients (12 atoms, 120 k-points): 25 s on 16 vCPUs (Intel Xeon).", "r²SCAN+rVV10 single point (12 atoms, 120 k-points): 21 s on 16 vCPUs (Intel Xeon).", "Together these used 12 vCPU-minutes."]}}